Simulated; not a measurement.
{"formula": "Pd4Cu2B", "space_group": "C2/m", "property": "relaxed structure and formation energy", "method": {"name": "r²SCAN", "program": "dft", "known_error": "On alloys and other crystals with few anions or none in our tests, it missed measured formation enthalpies by 0.05 eV per atom and volumes by 1.5% on average. Its competing phases and elements may have used any of our builds. Put on one zero, their energies agreed within 0.13 meV per atom in nine of ten, but about one magnetic run in fifty ended in another state."}, "notes": ["A learned potential took the relaxation's first steps, and DFT finished it. No distortion of lower symmetry was looked for, except any that an order of spins or orbitals brings, so the crystal may be unstable against one.", "The hull is built from a list of measured and predicted phases of these elements, in the same method. Most of those were relaxed by a learned potential and then loosely by DFT, which in a few left the potential's cell as it was.", "In our tests the cohesive energies of 22 transition metals missed by 0.4 eV per atom on average, and a compound carries its elements' errors in proportion.", "The states at the Fermi level are averaged over about 0.1 eV.", "A label such as Pd1 counts that element's sites, in the structure's order.", "The formation energy is relative to fcc Pd (ferromagnetic in r²SCAN, unlike the real metal; the moments lower that metal by about 10 meV per Pd atom), fcc Cu and α-rhombohedral B.", "Our list of phases has no other structure of this formula, so none was compared."], "structure": {"cell": {"a": 13.92, "b": 2.925, "c": 4.803, "beta": 108.68}, "sites": [["Pd", "4i", 0.0946, 0, 0.7506], ["Pd", "4i", 0.406, 0, 0.7373], ["Cu", "4i", 0.25, 0, 0.2477], ["B", "2a", 0, 0, 0]], "relaxed_in": "r²SCAN", "before_relaxation": {"source": "a calculated one from the Alexandria database", "space_group": "C2/m", "cell": {"a": 14.314, "b": 2.845, "c": 4.981, "beta": 109.86}, "sites": [["Pd", "4i", 0.0909, 0, 0.7552], ["Pd", "4i", 0.4032, 0, 0.7274], ["Cu", "4i", 0.2508, 0, 0.2381], ["B", "2a", 0, 0, 0]]}}, "values": {"formation_energy_eV_per_atom": -0.139, "energy_above_hull_meV_per_atom": 62, "cohesive_energy_eV_per_atom": 4.48, "band_gap_eV": 0.0, "states_at_fermi_level_per_eV_per_atom": 0.32, "unenhanced_sommerfeld_coefficient_mJ_per_K2_per_mol_of_atoms": 0.74, "density_g_per_cm3": 10.1, "volume_Å3_per_atom": 13.24, "magnetic_order": "none", "dimensions_of_bonding": 3, "is_polar": false, "nearest_neighbours_Å": {"Pd–B": 2.05, "Pd–Cu": 2.61}, "neighbours": {"Pd1": "1 B at 2.05 Å, 3 Cu (2 at 2.61 and 1 at 2.66 Å) and 9 Pd at 2.76 to 2.99 Å", "Pd2": "2 B at 2.09 Å (89° apart), 3 Cu at 2.64 Å and 9 Pd at 2.76 to 3.00 Å", "Cu": "6 Pd (2 at 2.61, 3 at 2.64 and 1 at 2.66 Å) and 6 Cu (2 at 2.79, 2 at 2.83 and 2 at 2.93 Å)", "B": "6 Pd (2 at 2.05 and 4 at 2.09 Å) [BPd₆ octahedron]"}, "lowest_mixture_of_other_formulas": [{"formula": "Pd3Cu3B", "space_group": "Fd-3m", "share_of_atoms": 0.462, "formation_energy_eV_per_atom": -0.189}, {"formula": "Pd4B", "space_group": "C2/c", "share_of_atoms": 0.385, "formation_energy_eV_per_atom": -0.246, "structure_is_from": "Alexandria"}, {"formula": "Pd3Cu4", "space_group": "R-3", "share_of_atoms": 0.154, "formation_energy_eV_per_atom": -0.121, "structure_is_from": "Alexandria"}], "energy_above_that_mixture_meV_per_atom": 62}, "notes_on_the_results": {"notes": ["No lower state came from starting with parallel spins."]}, "run_times": {"relaxation_and_ground_state": ["The learned potential PET-MAD, first guess at the structure, which DFT may not use (7 atoms): 11 s on 4 vCPUs (AMD EPYC).", "r²SCAN single point, 4 runs (7 atoms): from 11 s (405 k-points, light settings) to 19 s (405 k-points, spin-polarised, light settings) on 4 vCPUs (AMD EPYC), summing to 63 s.", "r²SCAN single point (7 atoms, 972 k-points): 11 s on 16 vCPUs (AMD EPYC).", "r²SCAN relaxation, 2 runs (7 atoms): 10 s (405 k-points, 6 steps) and 16 s (972 k-points, 4 steps) on 16 vCPUs (AMD EPYC).", "r²SCAN single point with band energies (7 atoms, 480 k-points, bands at 614 k-points): 12 s on 16 vCPUs (AMD EPYC).", "Together these used 18 vCPU-minutes."]}}